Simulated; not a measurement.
{"formula": "ScRh2Ge", "space_group": "Cmcm", "property": "plasma frequency and Fermi velocity", "method": {"name": "r²SCAN", "program": "The DFT code and BoltzTraP2 26.3.1", "known_error": "In our tests on 28 metals, its plasma frequencies missed the measured ones by 13% in the median and were mostly too high, most of all in the magnets Fe and FeSn, at 1.7 and 2.6 times the measured."}, "notes": ["BoltzTraP2 interpolated the bands from 770 irreducible k-points. The sums over the Fermi surface are at 300 K, without spin–orbit coupling. The plasma frequency is Drude's, unscreened. All electrons are taken to have one mean free path λ, which isn't calculated. Correlations that make electrons heavier are left out."], "caution": "The crystal's structure or ground state is in some doubt; see the notes after the results.", "structure": {"cell": {"a": 3.1, "b": 10.925, "c": 7.324}, "sites": [["Sc", "4c", 0, 0.0257, 0.25], ["Rh", "8f", 0, 0.3673, 0.0435], ["Ge", "4c", 0, 0.7519, 0.25]], "relaxed_in": "r²SCAN", "starting_structure": "a calculated one from the Alexandria database"}, "values": {"plasma_frequency_eV": 3.92, "rms_fermi_velocity_1e5_m_per_s": 4.42, "resistivity_times_mean_free_path_1e-16_ohm_m2": 15.5, "lowest_plasma_frequency_eV": 3.48, "highest_plasma_frequency_eV": 4.25, "resistivity_times_mean_free_path_along_best_axis_1e-16_ohm_m2": 13.6, "resistivity_times_mean_free_path_along_worst_axis_1e-16_ohm_m2": 19.5}, "ground_state": {"method": "r²SCAN", "program": "dft", "energy_above_hull_meV_per_atom": 58, "magnetic_order": "none"}, "notes_on_the_results": {"notes": ["The plasma frequency is 4.25 eV along c, 4.00 along a and 3.48 along b, with a root mean square of 3.92. On their own k-mesh, these sums have 0.47 states per eV and atom at the Fermi level.", "The resistivity times λ is 13.6 × 10⁻¹⁶ Ω m² along a, 14.6 along c and 19.5 along b, with a harmonic mean of 15.5.", "The remaining notes are on the crystal's structure and ground state.", "Another structure of this formula, one from Alexandria in space group I4/mmm, lies 40 meV per atom below the crystal."]}, "run_times": {"this_property": ["r²SCAN single point with band energies (8 atoms, 432 k-points, bands at 120 k-points): 26 s on 4 vCPUs (Intel Xeon).", "r²SCAN single point with band energies, 4 runs (8 atoms, 432 k-points): from 17 s (bands at 320 k-points) to 21 s (bands at 770 k-points) on 16 vCPUs (Intel Xeon), summing to 76 s.", "BoltzTraP2, band interpolation and Boltzmann transport, 3 runs (8 atoms, 4 bands): from 4 s (120 irreducible k-points) to 7 s (770 irreducible k-points) on 4 vCPUs (AMD EPYC), summing to 15 s.", "Together these used 23 vCPU-minutes."]}}